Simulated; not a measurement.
{"formula": "SrY3In4", "space_group": "P4/mmm", "property": "optical response and colour of a metal", "method": {"name": "r²SCAN", "program": "dft", "known_error": "In our tests on 21 metals, its reflectance near 633 nm missed the measured one by 4 percentage points in the median, but by 19 to 28 in copper, TiN and AuAl₂, and in an earlier test by 38 in VN."}, "notes": ["The spectrum is that of independent particles, without local fields or spin–orbit coupling. The free electrons' damping isn't calculated, but taken as 0.1 eV. The transitions between bands are smeared by 0.1 eV, and their lifetimes, which would smooth peaks and dips, are left out.", "A reflectance is a flat surface's at normal incidence, and the colour is that of its mirror reflection in daylight. They and ε are means over polarisations. The film is free-standing and has that mean ε, and the sunlight is AM1.5G. The sphere is far smaller than the wavelength, and a value for a range is a mean over photon energy.", "The lowest plasmon is taken as the first energy at which ε₁ rises through zero with an ε₂ under 2, or under 5 if that zero is sharp. The strongest peak of energy loss can lie far higher. Over 8 eV ε₁ often grazes zero, so the plasmon can be many eV wide, and another zero could have counted. Its energy hasn't been tested against measurement."], "values": {"unscreened_plasma_energy_of_free_electrons_eV": 4.04, "polarisation_of_plasmon_and_onset": "none, as they are those of the mean ε", "lowest_plasmon_eV": 11.98, "interband_onset_eV": null, "reflectance_percent": {"450 nm": 64, "550 nm": 63, "633 nm": 59, "650 nm": 58}, "permittivity_at_633_nm": {"ε1": -0.38, "ε2": 27}, "interband_ε2": {"0.5 eV": 12, "0.75 eV": 19, "1 eV": 28, "1.25 eV": 30, "1.5 eV": 30, "2 eV": 27, "3 eV": 9.8, "5 eV": 5.3}, "plasmonic_quality_−ε1/ε2_at_633_nm": 0.01, "colour_CIELAB": {"L*": 83, "a*": -2, "b*": -1, "C*": 3}, "sunlight_absorbed_by_an_opaque_piece_percent": 41, "daylight_through_a_10_nm_film_percent": 17, "width_of_hyperbolic_range_eV": 0.0, "absorption_of_a_small_sphere_in_water_um2_per_um3": {"400 to 700 nm": 15, "700 to 1350 nm": 4.4}, "mean_interband_ε2_from_800_to_2500_nm": 25}, "structure": {"cell": {"a": 5.398, "c": 7.654}, "sites": [["Sr", "1a", 0, 0, 0], ["Y", "1b", 0, 0, 0.5], ["Y", "1c", 0.5, 0.5, 0], ["Y", "1d", 0.5, 0.5, 0.5], ["In", "4i", 0, 0.5, 0.2607]], "relaxed_in": "r²SCAN", "starting_structure": "a calculated one from the Alexandria database"}, "ground_state": {"method": "r²SCAN", "program": "dft", "energy_above_hull_meV_per_atom": 48, "magnetic_order": "none"}, "notes_on_the_results": {"notes": ["The mean ε₁ first rises through zero at 0.68 eV, but with an ε₂ of 21 that is too damped to count as a plasmon. The lowest zero that is sharp, or has little loss, is the plasmon at 11.98 eV.", "Up to 8 eV, the mean ε₂ of the transitions between bands has a local peak of 31 at 1.4 eV. It is already over 1 at 0.3 eV, the lowest energy that is looked at, so no onset is given. A clear window, in which it stays under 1 just above the plasmon, is looked for only where the plasmon lies under 5 eV.", "At 633 nm, by axis, ε is 0.58 + 27i across c and −2.3 + 26i along c.", "The absorption of a small sphere of it in water has no strong, clear peak between 0.5 and 5 eV, but rises to 91 μm² per μm³ by 5 eV. The sphere's plasmon needs ε₁ near −3.5 and a small ε₂.", "From 1.70 eV to 1.98 eV, ε₁ is negative for one polarisation and positive for another. But to count as hyperbolic it has to be larger in size than ε₂ in both, and no such range is 0.05 eV wide. Within that stretch it comes nearest at 1.89 eV, where ε is 1.7 + 27i across c and −1.6 + 27i along c."]}, "run_times": {"this_property": ["r²SCAN single point with independent-particle optics (8 atoms, 256 k-points, 133 bands, k·p interpolation between the k-points): 96 s on 4 vCPUs (AMD EPYC)."]}}